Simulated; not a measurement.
{"formula": "Ti3V3Pt2", "space_group": "Pmm2", "property": "plasma frequency and Fermi velocity", "method": {"name": "r²SCAN", "program": "The DFT code and BoltzTraP2 26.3.1", "known_error": "In our tests on 28 metals, its plasma frequencies missed the measured ones by 13% in the median and were mostly too high, most of all in the magnets Fe and FeSn, at 1.7 and 2.6 times the measured."}, "notes": ["BoltzTraP2 interpolated the bands from 999 irreducible k-points. The sums over the Fermi surface are at 300 K, without spin–orbit coupling. The plasma frequency is Drude's, unscreened. All electrons are taken to have one mean free path λ, which isn't calculated. Correlations that make electrons heavier are left out.", "These are the figures of the magnetic order that is given, and can change much with that order."], "caution": "The crystal's structure or ground state is in some doubt; see the notes after the results.", "values": {"plasma_frequency_eV": 2.45, "rms_fermi_velocity_1e5_m_per_s": 2.58, "resistivity_times_mean_free_path_1e-16_ohm_m2": 22.3, "lowest_plasma_frequency_eV": 1.78, "highest_plasma_frequency_eV": 3.14, "resistivity_times_mean_free_path_along_best_axis_1e-16_ohm_m2": 14.3, "resistivity_times_mean_free_path_along_worst_axis_1e-16_ohm_m2": 40.1}, "structure": {"cell": {"a": 4.878, "b": 4.916, "c": 4.916}, "sites": [["Ti", "1a", 0, 0, 0], ["Ti", "2h", 0.5, 0.2521, 0.257], ["V", "1a", 0, 0, 0.5071], ["V", "2f", 0.2494, 0.5, 0.7526], ["Pt", "1b", 0, 0.5, 0.2538], ["Pt", "1c", 0.5, 0, 0.756]], "relaxed_in": "r²SCAN", "starting_structure": "a calculated one from the Open Quantum Materials Database"}, "ground_state": {"method": "r²SCAN", "program": "dft", "energy_above_hull_meV_per_atom": 6, "magnetic_order": "antiferromagnetic"}, "notes_on_the_results": {"notes": ["The plasma frequency is 3.14 eV along b, 2.24 along c and 1.78 along a, with a root mean square of 2.45. On their own k-mesh, these sums have 0.51 states per eV and atom at the Fermi level.", "The resistivity times λ is 14.3 × 10⁻¹⁶ Ω m² along b, 25.2 along c and 40.1 along a, with a harmonic mean of 22.3.", "The remaining notes are on the crystal's structure and ground state.", "The crystal lies 6 meV per atom above another structure of this formula, one from OQMD in space group R32.", "Only some starts reach its moments, and DFT often gives such a metal moments that the real one lacks, so this one's may not be real."]}, "run_times": {"this_property": ["r²SCAN single point with band energies, 9 runs (16 atoms, 350 k-points, spin-polarised): from 55 s (bands at 155 k-points) to 2.2 min (bands at 333 k-points) on 16 vCPUs (AMD EPYC), summing to 15 min.", "BoltzTraP2, band interpolation and Boltzmann transport, 4 runs (16 atoms, 24 bands): from 4 s (63 irreducible k-points) to 16 s (999 irreducible k-points) on 4 vCPUs (AMD EPYC), summing to 29 s.", "Together these used 4.1 vCPU-hours."]}}